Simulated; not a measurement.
{"formula": "LiTaOsSi", "space_group": "F-43m", "property": "spin–orbit splittings at the band edges", "method": {"name": "r²SCAN with spin–orbit coupling", "program": "dft", "known_error": "In our tests on 11 semiconductors with no atom heavier than tellurium, r²SCAN's split-off energies were typically 5% under the measured ones (in Carrier and Wei, arXiv:cond-mat/0403409), while its gaps are usually too narrow, and its spin splittings have had only one test against measurement (Sakano et al., arXiv:1205.3005)."}, "notes": ["The bands, and so the gap, were made self-consistent with spin–orbit coupling, with no atom moved.", "The remaining notes are on the crystal's structure and ground state.", "In an intermetallic compound, boride, carbide or silicide of a transition metal, the gap in r²SCAN can be too wide as well as too narrow."], "caution": "Some of these results are doubtful; see the notes after them.", "values": {"r²SCAN_gap_without_the_coupling_eV": 0.65, "r²SCAN_gap_with_the_coupling_eV": 0.58, "valence_top_at": "L", "conduction_bottom_at": "X", "valence_spin_splitting_meV": 0, "valence_spin_splitting_coefficient_α_eV_Å": 0.14, "conduction_spin_splitting_meV": 0, "conduction_spin_splitting_coefficient_α_eV_Å": 0.19}, "structure": {"cell": {"a": 6.042}, "sites": [["Li", "4a", 0, 0, 0], ["Ta", "4c", 0.25, 0.25, 0.25], ["Os", "4b", 0.5, 0.5, 0.5], ["Si", "4d", 0.75, 0.75, 0.75]], "relaxed_in": "r²SCAN", "starting_structure": "a calculated one from the Open Quantum Materials Database"}, "ground_state": {"method": "r²SCAN", "program": "dft", "energy_above_hull_meV_per_atom": 0, "magnetic_order": "none"}, "notes_on_the_results": {"notes": ["r²SCAN's gap with the coupling, 0.58 eV, is well under HSE06's with spin–orbit coupling, 0.97, which can make the spin splittings many times too large.", "Without the coupling, neither edge is a threefold level that lies clear of the other bands, so no split-off energy is given.", "Spins at the valence edge: the band's two branches lie within 1 meV of each other. Near L they part by 2αk, with a linear coefficient α of 0.14 eV Å along [1 1 1] and next to nothing across it. The two branches carry next to no spin.", "Spins at the conduction edge: the band's two branches lie within 1 meV of each other. Near X they part by 2αk, with a linear coefficient α of 0.19 eV Å across [1 0 0] and next to nothing along it. The spins turn the opposite way to k as k goes round the point, in Dresselhaus's pattern. Their component along any one axis makes up at most 50% of their squared length, with each direction of k weighted by its splitting squared. The points that are equivalent to it, or nearly, have other axes, and over them all the share is 33%. Rashba's pattern makes up 0% of the spins' squared length, with the same weights."]}, "run_times": {"this_property": ["r²SCAN+SOC single point with band energies (4 atoms, 7×7×7 k-mesh, with a search for the band edges over many further k-points): 8 s on 4 vCPUs (Intel Xeon)."]}}